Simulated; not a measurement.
{"material": "amorphous SiO₂/largely crystalline HfO₂ with an oxide layer of Ge, at 3.6×10¹⁴ cations/cm²", "family": "thinner and thicker dipole layers between amorphous silica and largely crystalline hafnia", "design": {"dopant": "Ge", "codopant": null, "share": 50, "cations": 4}, "added_cations_1e14_per_cm2": {"Ge": 3.63}, "method": "Learned potentials made this structure. NEP89 quenched the two films, and PET-MAD relaxed them, and then, with every mass set to 25 u, melted the middle of the stack at 5000 K, held it at 3200 K for 4.5 ps, cooled it to 1400 K in 9 ps and then to 100 K, and relaxed it. r²SCAN at 500 eV (PAW, Γ point, dipole correction) then relaxed it for up to 12 steps, towards 0.12 eV/Å. Atoms tagged 0 stayed where the potentials put them, and those tagged 2 moved as one body. The undoped stacks' and crystalline oxides' values were calculated beforehand in the DFT code, with the same PAW files. A threshold shift is the vacuum step of a blank, which is the same stack with a layer of HfO₂, less this stack's. The blank's layer has as many cations as this one. What HSE06 adds to the blank is taken from a blank with eight. No cell was tested for whether bonds still join the silica to the hafnia.", "check_against_measurements": "At this dose the method failed its check. With La, Al and Y, mean shifts from the blank were 0.165 V off, where predicting no shift gives 0.166, though the three came out in the measured order. From the stack with no layer, which wasn't the check's zero, they were 0.05 V off. The measured values were interpolated or scaled from other doses, and the other elements and quantities are unchecked at this one. No measured shift was compared for Ge.", "limits": "There is no silicon channel, gate metal or fixed charge, and the layer was put at the interface by hand. The potentials have no explicit long-range electrostatics. PET-MAD's energies favour large dipoles more than r²SCAN's do, so it probably exaggerates differences between layers. The slab's free faces can set its gap. The melt's height is fixed by an assumed volume for each oxide, which the added thickness mostly repeats.", "note": "This is one small glass. Its step scatters from glass to glass by 0.6 to 1.2 V, depending on the layer, so only the mean of many is a prediction. A state's shares are as the DFT code divides it among the atoms, and another division would give other shares.", "zero_of_the_shifts": "The blank only adds HfO₂ to HfO₂, which should shift nothing, yet its vacuum step lies 0.21 ± 0.05 V from that of the stack with no layer, for an unknown cause. So the zero of these shifts is unsure by about that much, and those from the blank were mostly more negative than the measured ones.", "threshold_shift_of_all_cells_V": {"mean": 0.013, "standard_error": 0.075, "cells": 125, "mean_from_the_stack_with_no_layer": 0.232}, "r2SCAN": {"vacuum_step_hafnia_less_silica_eV": -3.123, "slab_gap_eV": 0.722, "highest_filled_state_shares": {"O": 0.94, "Si": 0.06, "Hf": 0.0, "Ge": 0.0}, "lowest_empty_state_shares": {"O": 0.4, "Si": 0.0, "Hf": 0.57, "Ge": 0.03}, "threshold_shift_V": 1.241, "largest_force_left_eV_per_angstrom": 0.108, "dopants": {"Ge": {"effective_coordination_number": 4.42, "oxygen_bond_angstrom": 1.793, "share_of_its_oxygens_on_Si": 0.39, "share_of_its_oxygens_on_Hf": 0.67}}, "Si_O_Si_bridges": 41, "oxygens_on_one_Si": 14, "O_O_bonds": 0}, "structure_from_the_learned_potentials": {"cell_angstrom": [10.5, 10.5, 28.0], "elements": "O O Si O O O O Si O O O Si O O O Si O Si Si O O O O O O O Si O Si Si O O O Si O O Si O Si O Si O O O O Si O O Si O Si O O O O Si O O Si O O Si Si O O Si Si O Si Si O O O Hf O Hf O Hf Hf Hf Hf Hf O O O O O Hf O O O O O O O Hf O Hf O Hf O Hf O O Hf O Hf O Hf O O O Hf O O O O Hf O O O O O Hf O Hf Hf O O O Hf O Hf O O O O Hf O Hf O O O O Ge Ge Ge Ge O O O O O O O O", "tags": "011101100111100111110100110110010101000001100110000011000111101100001101111222121222221211121211222122211122121111222122121211211211111122222121111111111111", "positions_angstrom": [[8.967, 6.445, 8.363], [10.35, 0.899, 13.326], [2.782, 4.369, 11.976], [4.968, 6.815, 9.928], [9.405, 0.626, 8.249], [7.518, 7.764, 14.272], [9.285, 4.855, 10.47], [9.169, 3.607, 6.494], [5.308, 5.463, 5.535], [3.692, 1.082, 14.214], [7.089, 9.911, 12.467], [6.486, 8.638, 13.334], [3.498, 8.205, 11.748], [7.286, 8.563, 8.126], [1.901, 3.538, 7.776], [0.668, 0.492, 11.999], [7.596, 0.691, 10.371], [2.093, 4.387, 9.135], [9.07, 0.17, 9.761], [2.473, 9.369, 9.712], [4.008, 9.13, 7.615], [3.71, 4.642, 9.215], [6.119, 5.39, 7.968], [0.86, 5.498, 9.036], [3.675, 3.142, 12.586], [6.768, 2.237, 12.456], [3.455, 10.267, 8.611], [7.199, 4.899, 11.926], [2.074, 8.575, 11.062], [6.698, 5.622, 6.416], [3.082, 10.198, 5.454], [10.238, 0.792, 10.709], [2.336, 0.606, 7.787], [6.586, 0.78, 11.679], [7.866, 4.524, 6.069], [2.164, 1.172, 11.998], [9.377, 0.523, 6.622], [7.292, 7.122, 6.06], [1.704, 3.716, 6.173], [3.676, 7.601, 5.32], [1.979, 0.696, 6.192], [1.072, 9.431, 12.015], [5.789, 7.478, 12.423], [3.804, 6.419, 7.5], [4.608, 0.813, 9.134], [1.686, 7.851, 15.377], [4.913, 0.772, 11.868], [8.884, 2.026, 6.17], [8.414, 7.812, 9.037], [9.402, 3.874, 8.079], [4.685, 5.792, 8.691], [0.396, 0.261, 6.044], [1.987, 3.809, 10.654], [1.552, 4.908, 12.912], [2.661, 4.949, 5.61], [9.754, 5.168, 8.984], [0.123, 4.007, 5.812], [9.382, 6.277, 12.607], [7.31, 3.68, 13.009], [3.867, 5.585, 11.911], [7.876, 7.108, 10.474], [7.172, 8.71, 6.492], [8.388, 5.855, 11.365], [6.621, 4.421, 14.339], [8.358, 9.813, 6.124], [4.127, 9.036, 5.999], [3.829, 6.07, 5.917], [2.122, 2.226, 5.616], [4.542, 7.001, 11.49], [3.632, 1.523, 12.547], [5.762, 9.239, 5.827], [9.286, 9.038, 9.658], [7.35, 1.613, 18.609], [7.376, 6.015, 15.25], [9.24, 2.198, 17.023], [3.885, 9.394, 21.145], [0.384, 5.513, 22.625], [2.132, 1.557, 22.249], [5.623, 0.632, 15.313], [7.381, 4.15, 21.155], [5.589, 5.884, 18.568], [2.134, 6.81, 22.253], [9.124, 5.56, 20.674], [7.386, 7.958, 22.68], [9.121, 0.309, 20.662], [0.383, 7.956, 22.676], [0.689, 1.62, 18.554], [0.383, 4.147, 21.151], [7.121, 9.588, 19.095], [1.02, 1.236, 15.701], [0.29, 4.46, 18.533], [5.636, 8.28, 20.865], [5.519, 4.305, 17.235], [2.132, 5.559, 20.67], [7.341, 6.948, 18.898], [9.017, 5.679, 18.466], [7.381, 2.705, 22.678], [7.383, 9.396, 21.146], [9.13, 3.034, 20.862], [0.739, 3.078, 17.053], [9.132, 8.28, 20.861], [0.382, 9.395, 21.147], [7.378, 0.263, 22.62], [2.205, 6.701, 16.411], [7.322, 8.435, 17.473], [6.027, 9.931, 16.869], [9.129, 1.559, 22.248], [5.632, 3.033, 20.864], [2.316, 0.317, 18.563], [5.635, 5.562, 20.672], [0.852, 8.877, 16.36], [8.302, 4.82, 16.642], [9.552, 2.076, 14.706], [3.271, 0.274, 16.745], [3.885, 0.26, 22.618], [2.135, 3.03, 20.859], [0.384, 2.703, 22.671], [9.271, 0.79, 18.576], [5.63, 0.31, 20.66], [3.884, 7.954, 22.676], [6.217, 6.85, 16.619], [2.134, 8.28, 20.861], [0.424, 6.986, 18.61], [5.635, 6.809, 22.258], [7.365, 1.673, 15.324], [7.265, 3.031, 17.142], [5.631, 1.556, 22.248], [2.65, 3.769, 16.988], [3.932, 9.698, 19.066], [0.375, 0.262, 22.618], [5.538, 0.449, 18.598], [5.338, 1.96, 16.97], [2.266, 5.937, 18.283], [3.869, 4.473, 19.059], [3.78, 1.806, 18.861], [9.02, 9.713, 17.356], [7.38, 5.513, 22.636], [9.132, 6.81, 22.258], [3.88, 2.702, 22.678], [3.883, 4.146, 21.152], [2.13, 0.307, 20.666], [5.522, 9.454, 14.343], [3.883, 5.512, 22.627], [3.928, 6.927, 18.545], [4.133, 3.209, 17.767], [2.377, 0.231, 15.245], [10.351, 8.418, 17.682], [0.641, 6.389, 12.665], [1.252, 7.127, 11.173], [2.573, 9.068, 14.678], [0.1, 3.619, 15.333], [0.814, 7.211, 14.198], [8.822, 3.365, 13.436], [9.021, 7.271, 17.001], [7.508, 4.303, 18.973], [0.459, 9.64, 18.949]]}, "structure_after_r2SCAN": {"cell_angstrom": [10.5, 10.5, 28.0], "elements": "O O Si O O O O Si O O O Si O O O Si O Si Si O O O O O O O Si O Si Si O O O Si O O Si O Si O Si O O O O Si O O Si O Si O O O O Si O O Si O O Si Si O O Si Si O Si Si O O O Hf O Hf O Hf Hf Hf Hf Hf O O O O O Hf O O O O O O O Hf O Hf O Hf O Hf O O Hf O Hf O Hf O O O Hf O O O O Hf O O O O O Hf O Hf Hf O O O Hf O Hf O O O O Hf O Hf O O O O Ge Ge Ge Ge O O O O O O O O", "tags": "011101100111100111110100110110010101000001100110000011000111101100001101111222121222221211121211222122211122121111222122121211211211111122222121111111111111", "positions_angstrom": [[8.967, 6.445, 8.363], [10.374, 0.814, 13.282], [2.755, 4.38, 11.94], [4.98, 6.814, 9.923], [9.405, 0.626, 8.249], [7.578, 7.882, 14.184], [9.312, 4.865, 10.485], [9.169, 3.607, 6.494], [5.308, 5.463, 5.535], [3.746, 1.13, 14.086], [7.039, 9.901, 12.319], [6.479, 8.654, 13.23], [3.46, 8.172, 11.72], [7.286, 8.563, 8.126], [1.901, 3.538, 7.776], [0.669, 0.446, 11.931], [7.586, 0.702, 10.273], [2.083, 4.383, 9.126], [9.062, 0.159, 9.733], [2.434, 9.326, 9.671], [4.008, 9.13, 7.615], [3.69, 4.668, 9.242], [6.119, 5.39, 7.968], [0.86, 5.498, 9.036], [3.666, 3.147, 12.502], [6.71, 2.205, 12.351], [3.455, 10.267, 8.611], [7.156, 4.885, 11.847], [2.044, 8.534, 11.005], [6.698, 5.622, 6.416], [3.082, 10.198, 5.454], [10.214, 0.792, 10.687], [2.336, 0.606, 7.787], [6.514, 0.761, 11.508], [7.866, 4.524, 6.069], [2.141, 1.159, 11.949], [9.377, 0.523, 6.622], [7.292, 7.122, 6.06], [1.704, 3.716, 6.173], [3.676, 7.601, 5.32], [1.979, 0.696, 6.192], [1.052, 9.391, 11.966], [5.772, 7.428, 12.426], [3.804, 6.419, 7.5], [4.608, 0.813, 9.134], [1.809, 7.886, 15.191], [4.877, 0.741, 11.794], [8.884, 2.026, 6.17], [8.414, 7.812, 9.037], [9.402, 3.874, 8.079], [4.685, 5.792, 8.691], [0.396, 0.261, 6.044], [1.945, 3.805, 10.642], [1.539, 4.913, 12.904], [2.661, 4.949, 5.61], [9.754, 5.168, 8.984], [0.123, 4.007, 5.812], [9.32, 6.206, 12.668], [7.319, 3.623, 12.875], [3.846, 5.585, 11.908], [7.886, 7.116, 10.489], [7.172, 8.71, 6.492], [8.372, 5.843, 11.348], [6.726, 4.357, 14.26], [8.358, 9.813, 6.124], [4.127, 9.036, 5.999], [3.829, 6.07, 5.917], [2.122, 2.226, 5.616], [4.522, 6.988, 11.468], [3.621, 1.538, 12.419], [5.762, 9.239, 5.827], [9.29, 9.029, 9.664], [7.461, 1.663, 18.378], [7.525, 6.029, 14.99], [9.357, 2.242, 16.829], [4.041, 9.424, 20.912], [0.54, 5.543, 22.392], [2.288, 1.588, 22.016], [5.692, 0.676, 15.084], [7.537, 4.18, 20.922], [5.75, 5.914, 18.325], [2.29, 6.84, 22.02], [9.28, 5.591, 20.441], [7.542, 7.988, 22.447], [9.277, 0.34, 20.429], [0.539, 7.986, 22.443], [0.817, 1.634, 18.334], [0.539, 4.177, 20.918], [7.29, 9.621, 18.851], [1.167, 1.263, 15.574], [0.433, 4.488, 18.32], [5.792, 8.31, 20.632], [5.648, 4.334, 17.017], [2.288, 5.59, 20.437], [7.5, 6.997, 18.655], [9.167, 5.717, 18.234], [7.537, 2.735, 22.445], [7.539, 9.426, 20.913], [9.286, 3.064, 20.629], [0.866, 3.097, 16.815], [9.288, 8.31, 20.629], [0.538, 9.425, 20.914], [7.534, 0.293, 22.387], [2.356, 6.714, 16.179], [7.474, 8.477, 17.202], [6.202, 9.996, 16.64], [9.285, 1.59, 22.015], [5.787, 3.064, 20.631], [2.446, 0.331, 18.32], [5.79, 5.592, 20.439], [1.086, 8.935, 16.243], [8.427, 4.879, 16.422], [9.598, 2.086, 14.535], [3.448, 0.253, 16.541], [4.041, 0.29, 22.386], [2.291, 3.061, 20.626], [0.539, 2.734, 22.438], [9.387, 0.822, 18.345], [5.786, 0.341, 20.427], [4.04, 7.985, 22.443], [6.39, 6.84, 16.4], [2.289, 8.311, 20.628], [0.594, 7.014, 18.402], [5.791, 6.839, 22.025], [7.479, 1.684, 15.15], [7.374, 3.072, 16.902], [5.787, 1.586, 22.016], [2.764, 3.85, 16.797], [4.079, 9.733, 18.85], [0.531, 0.293, 22.385], [5.677, 0.477, 18.358], [5.445, 2.0, 16.741], [2.404, 5.933, 18.034], [4.036, 4.485, 18.848], [3.896, 1.83, 18.624], [9.178, 9.757, 17.104], [7.536, 5.544, 22.403], [9.288, 6.841, 22.025], [4.036, 2.733, 22.445], [4.039, 4.177, 20.92], [2.286, 0.338, 20.433], [5.501, 9.459, 14.229], [4.039, 5.543, 22.394], [4.07, 6.923, 18.308], [4.253, 3.243, 17.537], [2.488, 0.233, 15.075], [10.502, 8.452, 17.488], [0.606, 6.369, 12.631], [1.194, 7.093, 11.136], [2.664, 9.091, 14.452], [0.172, 3.637, 15.125], [0.787, 7.268, 14.12], [8.855, 3.301, 13.209], [9.204, 7.316, 16.788], [7.649, 4.35, 18.752], [0.578, 9.663, 18.754]]}, "run_times": ["melt and quench of 2 cells with the learned potential PET-MAD, 64 runs (156 atoms): 2,518 to 5,607 s each on 4 vCPUs (AMD EPYC, Intel Xeon).", "r²SCAN relaxation, 128 runs (156 atoms): 89 to 1,239 s each on 16 vCPUs (AMD EPYC, Intel Xeon).", "HSE06 single point, 3 runs (156 atoms): 444 to 1,556 s each on 16 vCPUs (AMD EPYC, Intel Xeon)."]}